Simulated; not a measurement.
{"formula": "Ca4AuAl", "space_group": "P2_1/m", "property": "Bader charges", "method": {"name": "r²SCAN, with Bader's analysis of the density", "program": "our DFT code", "known_error": "In our tests on over 100 crystals, our DFT code's and VASP's mean charges of an element differed by 0.01 e in the median, and by about 0.3 e at most, in perchlorates, where our DFT code's match a calculation with all the electrons."}, "notes": ["A Bader charge is not an oxidation state: in a salt it's usually smaller, and in an alloy it also counts how the atoms share the space.", "Our own script averages the atoms' charges, and gives any maximum of the density on a bond between two like atoms of a non-metal or metalloid to those atoms.", "Electrons between the atoms, as in an electride, count as an atom's unless the density has a maximum there.", "The values leave out spin–orbit coupling."], "values": {"mean_charges_e": {"Ca": 1.24, "Au": -2.33, "Al": -2.62}, "mean_basin_volumes_Å3": {"Ca": 17.7, "Au": 50.3, "Al": 59.3}}, "structure": {"cell": {"a": 5.693, "b": 7.37, "c": 8.748, "beta": 100.66}, "sites": [["Ca", "2e", 0.1495, 0.25, 0.0677], ["Ca", "2e", 0.7812, 0.25, 0.6259], ["Ca", "4f", 0.3213, 0.5135, 0.7396], ["Au", "2e", 0.6305, 0.25, 0.9568], ["Al", "2e", 0.2287, 0.25, 0.4279]], "relaxed_in": "r²SCAN", "starting_structure": "a calculated one from the Alexandria database"}, "ground_state": {"method": "r²SCAN", "program": "our DFT code", "energy_above_hull_meV_per_atom": 75, "magnetic_order": "none"}, "repeats": [{"of": "Bader's analysis", "report": ["The program critic2 divided VASP's r²SCAN density of our DFT code's structure among the atoms by Bader's method.", "Bader charges, in e, as each element's mean: Ca +1.23, Au −2.31 and Al −2.61."]}], "run_times": {"this_property": ["Our DFT code, r²SCAN single point with Bader charges (12 atoms, 270 k-points): 18 s on 16 vCPUs (Intel Xeon)."]}}